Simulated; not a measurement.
{"formula": "C10H16N2O8", "space_group": "P-1", "property": "band gap under pressure", "method": {"name": "r²SCAN+rVV10, from cells of slightly less and more volume with the shape and atoms relaxed, at 0 K", "program": "dft", "known_error": "In our tests of r²SCAN on nine mostly stiff crystals without moments, the gap's dE/d ln V was on average 1.0 eV from the measured one and its dE/dP 7 meV per GPa, though a soft crystal's error per GPa can be many times that."}, "notes": ["Its molecules, chains or layers are only weakly bound to one another, so the modulus, and any slope per GPa, is rough.", "The remaining notes are on the crystal's structure and ground state.", "In a crystal of molecules, the gap in r²SCAN+rVV10 was typically 35 to 45% narrower than by G₀W₀ in our tests."], "values": {"gap_slope_with_pressure_meV_per_GPa": -102, "gap_slope_with_log_volume_eV": 1.96, "least_direct_gap_slope_with_log_volume_eV": 2.39, "hydrostatic_bulk_modulus_GPa": 19.3}, "structure": {"cell": {"a": 5.734, "b": 6.216, "c": 8.76, "alpha": 91.97, "beta": 96.36, "gamma": 105.37}, "sites": [["C", "2i", 0.0323, 0.2576, 0.3248], ["C", "2i", 0.1521, 0.2966, 0.7012], ["C", "2i", 0.2585, 0.2609, 0.4256], ["C", "2i", 0.3082, 0.2754, 0.5793], ["C", "2i", 0.4184, 0.9796, 0.0634], ["H", "2i", 0.1414, 0.7658, 0.4953], ["H", "2i", 0.196, 0.7105, 0.1557], ["H", "2i", 0.2018, 0.6731, 0.9651], ["H", "2i", 0.2725, 0.0618, 0.0447], ["H", "2i", 0.4067, 0.2573, 0.3594], ["H", "2i", 0.4432, 0.6574, 0.0935], ["H", "2i", 0.4942, 0.2821, 0.6249], ["H", "2i", 0.4758, 0.9593, 0.8249], ["O", "2i", 0.0395, 0.2712, 0.1858], ["O", "2i", 0.0792, 0.7488, 0.3343], ["O", "2i", 0.1719, 0.7618, 0.6156], ["O", "2i", 0.2549, 0.3575, 0.8346], ["N", "2i", 0.3067, 0.7362, 0.0682]], "relaxed_in": "r²SCAN+rVV10", "starting_structure": "a measured one from the Crystallography Open Database"}, "ground_state": {"method": "r²SCAN+rVV10", "program": "dft", "energy_above_hull_meV_per_atom": 161, "band_gap_eV": 3.26, "magnetic_order": "none"}, "notes_on_the_results": {"notes": ["With 2% less and more volume (steps of 0.02 in ln V), and the shape and atoms relaxed, the pressure changes by +0.42 and −0.35 GPa, which is a bulk modulus of 19.3 GPa. Each 1% of volume changes a by 0.25%, b by 0.70% and c by 0.13%, and the angles too.", "The r²SCAN+rVV10 gap changes by −40 meV when squeezed and by +39 meV when stretched, so dE/d ln V is 1.96 eV and dE/dP is −101.6 meV per GPa.", "The least direct gap changes by −50 meV when squeezed and by +46 meV when stretched, so its dE/d ln V is 2.39 eV and its dE/dP is −123.8 meV per GPa.", "The remaining notes are on the crystal's structure and ground state.", "Its volume ends 5% smaller than in the measured structure from which it began. The calculation leaves out thermal and zero-point expansion."]}, "run_times": {"this_property": ["r²SCAN+rVV10 relaxation in a fixed cell, 11 runs (36 atoms, 140 k-points): from 8 s (1 step) to 84 s (9 steps) on 16 vCPUs, summing to 8.0 min.", "r²SCAN+rVV10 single point with band energies, 3 runs (36 atoms, 40 k-points, bands at 96 k-points): 14 to 17 s each on 16 vCPUs (Intel Xeon), summing to 46 s.", "Together these used 2.3 vCPU-hours."]}}